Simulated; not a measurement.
{"formula": "K3Cr2P3S12", "space_group": "P2_1/c", "property": "altermagnetism and spin splitting", "method": {"name": "r²SCAN+rVV10", "program": "dft", "known_error": "Its classing of a given order agreed with a second analysis for all 137 antiferromagnets in our tests, so it is as sure as the calculated order and structure."}, "notes": ["The remaining notes are on the crystal's structure and ground state.", "Without a U, the gap in r²SCAN+rVV10 of a compound with moments on an open d shell can be several times too narrow.", "r²SCAN+rVV10 can choose the wrong magnetic order, or give one to a crystal that really has none."], "caution": "Some of these results are doubtful; see the notes after them.", "structure": {"cell": {"a": 9.711, "b": 11.987, "c": 19.288, "beta": 113.69}, "sites": [["K", "4e", 0.1938, 0.1324, 0.1998], ["K", "4e", 0.2786, 0.0723, 0.5455], ["K", "4e", 0.2996, 0.0742, 0.8813], ["Cr", "4e", 0.2394, 0.7249, 0.7911], ["Cr", "4e", 0.2261, 0.7169, 0.6028], ["P", "4e", 0.0268, 0.1801, 0.3522], ["P", "4e", 0.2471, 0.7444, 0.4491], ["P", "4e", 0.4867, 0.6216, 0.7468], ["S", "4e", 0.0621, 0.6553, 0.6667], ["S", "4e", 0.0571, 0.6262, 0.0719], ["S", "4e", 0.0845, 0.6117, 0.2527], ["S", "4e", 0.1156, 0.6492, 0.8669], ["S", "4e", 0.1202, 0.6299, 0.477], ["S", "4e", 0.2476, 0.1714, 0.3877], ["S", "4e", 0.2915, 0.1142, 0.7114], ["S", "4e", 0.3918, 0.6797, 0.4061], ["S", "4e", 0.3827, 0.553, 0.6405], ["S", "4e", 0.3741, 0.684, 0.0507], ["S", "4e", 0.3973, 0.7147, 0.2272], ["S", "4e", 0.3935, 0.5593, 0.8171]], "relaxed_in": "r²SCAN+rVV10", "starting_structure": "a measured one from the Crystallography Open Database"}, "values": {"is_altermagnet": false, "largest_spin_moment_within_a_sphere_μB": 2.72, "best_other_order_less_best_altermagnet_meV_per_magnetic_atom": 0.0}, "ground_state": {"method": "r²SCAN+rVV10", "program": "dft", "energy_above_hull_meV_per_atom": 0, "magnetic_order": "antiferromagnetic"}, "notes_on_the_results": {"notes": ["In the calculated order, spins are parallel out to 3.58 Å, and opposed in all of the Cr1–Cr2 pairs at 6.10 Å and in all of the Cr2–Cr2 pairs at 6.93 Å. An element's sites are numbered as they come in the structure. The real crystal's pattern can be another.", "It isn't an altermagnet, since an inversion takes one spin's atoms to the other's, which makes the two spins' bands the same at every k-point. Of the orders that were searched, the best altermagnet lies within 0.5 meV per Cr of it, which is too close to rank. That compares the best order of each sort on the structure and k-points of the search's rougher runs, and so leaves out what each gains by relaxing. The two oppose about the same shares of the near pairs of spins, so a list of orders by those shares may show them as one."]}}